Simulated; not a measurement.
{"material": "amorphous Al₀.₆Ta₀.₄O₁.₆₃N₀.₁₈ on monolayer MoTe₂", "family": "amorphous insulators on monolayer channels", "design": {"channel": "MoTe2", "host": "Al", "guest": "Ta", "share": 0.4, "nitrogen": 0.1}, "what": "one periodic stack of amorphous Al₀.₆Ta₀.₄O₁.₆₃N₀.₁₈ and monolayer MoTe₂, with two interfaces", "formula": "Al33Mo12Ta22H8N11O92Te24", "method": "A stack is periodic, with one perfect trigonal prismatic sheet of 12 formula units between the two faces of a film of the insulator. The film was melted and quenched alone by the learned potential PET-MAD, with every mass set to 25 u, and four hydrogens on each face, which extra anions balance (two H₂O in an oxide). Restraints kept it within 21 Å, the anions apart, and each hydrogen on an anion near its face. That potential, with D3's dispersion, laid the sheet on the film and set the stack's height. Then r²SCAN+rVV10 relaxed its atoms for up to about eight steps at Γ, and r²SCAN at one other k-point lined up the sheet and the film's middle by the potentials at their atoms. The insulator's edges are medians over 6 cells of the glass alone, which PET-MAD quenched and r²SCAN relaxed. They are from PBE0 with 1/ε∞ of exact exchange, in one snapshot of PET-MAD's zero-point and 300 K vibrations. The sheet is cut from the 2H crystal, as r²SCAN+rVV10 relaxes that. Its edges are the free sheet's in HSE06, each moved as spin–orbit coupling moves r²SCAN's. The code is our DFT code, but for the crystal, the spin–orbit shifts and the glass's ε∞, which are VASP's.", "check_against_measurements": {"summary": "This method failed its check, against 20 barriers for holes by photoemission on MoS₂ and WS₂ of one or more layers. A change of insulator was 1.31 eV off (root mean square), where 0.5 was allowed and predicting no change gives 1.28. The values were 1.0 eV off, and the worst, one each of TiO₂ and ZnO, 2.5 eV. Three changes of channel on silica were 0.95 eV off, against 0.57. Six conduction edges by internal photoemission were from 0.4 eV too low to 1.4 eV too high. These figures are from before hydrogen was tethered to the anions in the melt. The channel's gap, which the barrier for electrons subtracts, is unchecked, as are the density, the permittivity and the bonds.", "properties": {}}, "caveats": ["The barriers rest on the dipoles of the film's faces, which the potential and the assumed amount of hydrogen set, and the standard errors leave that out. The potential feels no long-range field, and nothing keeps a film unpolarised. So a stack's barriers are for the film's middle, between faces whose own can differ by 2 eV. An insulator that is grown on a sheet may meet it quite differently, and its screening of the sheet's gap isn't included.", "A stack has a gap if r²SCAN gives it over 0.3 eV at its one k-point. The others are averaged in, and the mean is unsound if they are the majority.", "By our own rule, a cell is partly crystallised if its cations' strongest Bragg peak is over half a perfect crystal's. Glassy ones have 0.15 to 0.4 of it, and some lie between.", "The hybrid's gaps of these glasses can miss those of real films by about 2 eV either way. Silica's is 9.9 eV against a measured 8.9 (Afanas'ev and Stesmans, 2000).", "The quick quench leaves defects in some films, such as molecules of water, or silicon with under four anions."], "this_stack": {"electron_barrier_ev": 1.862, "hole_barrier_ev": 2.192, "r2scan_gap_at_one_k_point_ev": 1.519}, "mean_of_all_stacks": {"electron_barrier_ev": 0.937, "hole_barrier_ev": 3.118, "percent_with_a_gap": 100.0}, "partly_crystallised": false, "strongest_bragg_peak_of_the_cations": 0.225, "closest_pair_across_without_hydrogen": {"atoms": "Te–O", "angstrom": 2.93}, "hydrogens_on_no_anion": 0, "oxygens_with_two_or_more_hydrogens": 1, "quench_ps": 13.8, "structure_from_learned_potential": {"lattice_angstrom": [[12.271, 0.0, 0.0], [-6.135, 10.627, 0.0], [0.0, 0.0, 26.666]], "sites_fractional": [["Mo", 0.1561, 0.624, 0.0636], ["Te", 0.8214, 0.2894, 0.9962], ["Te", 0.8224, 0.2906, 0.1307], ["Mo", 0.3227, 0.9557, 0.0629], ["Te", 0.9891, 0.6221, 0.9956], ["Te", 0.9883, 0.6234, 0.1303], ["Mo", 0.1539, 0.121, 0.0615], ["Te", 0.8208, 0.7882, 0.9962], ["Te", 0.8221, 0.7906, 0.1282], ["Mo", 0.3199, 0.4532, 0.0643], ["Te", 0.9874, 0.1235, 0.9946], ["Te", 0.9891, 0.1229, 0.13], ["Mo", 0.4879, 0.789, 0.0641], ["Te", 0.1561, 0.4565, 0.9964], ["Te", 0.1552, 0.4569, 0.1309], ["Mo", 0.4889, 0.2884, 0.0626], ["Te", 0.1559, 0.9546, 0.9945], ["Te", 0.1555, 0.9557, 0.1292], ["Mo", 0.6533, 0.6202, 0.0632], ["Te", 0.3225, 0.2899, 0.9952], ["Te", 0.3202, 0.284, 0.1291], ["Mo", 0.822, 0.958, 0.0625], ["Te", 0.4844, 0.6188, 0.9979], ["Te", 0.4878, 0.6211, 0.1312], ["Mo", 0.6553, 0.1232, 0.0638], ["Te", 0.3227, 0.7886, 0.9958], ["Te", 0.3223, 0.7905, 0.1312], ["Mo", 0.8215, 0.4565, 0.0631], ["Te", 0.4894, 0.1218, 0.9958], ["Te", 0.4881, 0.1223, 0.1306], ["Mo", 0.9898, 0.7893, 0.0623], ["Te", 0.6549, 0.4556, 0.9951], ["Te", 0.6541, 0.4547, 0.1305], ["Mo", 0.9888, 0.2899, 0.0631], ["Te", 0.6534, 0.9561, 0.9964], ["Te", 0.6559, 0.9566, 0.1309], ["N", 0.6987, 0.5643, 0.7519], ["Al", 0.0362, 0.979, 0.8397], ["O", 0.4302, 0.5706, 0.4538], ["O", 0.9316, 0.682, 0.7988], ["Ta", 0.0013, 0.075, 0.5656], ["O", 0.7008, 0.9085, 0.3131], ["O", 0.096, 0.6117, 0.7642], ["Al", 0.4498, 0.4498, 0.4256], ["N", 0.9883, 0.9837, 0.7737], ["Al", 0.8088, 0.172, 0.4119], ["O", 0.2217, 0.6303, 0.4753], ["Ta", 0.2144, 0.3904, 0.3605], ["O", 0.9792, 0.4501, 0.5871], ["Al", 0.2501, 0.0847, 0.5578], ["O", 0.7793, 0.2654, 0.655], ["Al", 0.6844, 0.0444, 0.3024], ["O", 0.3355, 0.7352, 0.7252], ["Al", 0.7894, 0.7595, 0.4533], ["Ta", 0.8766, 0.2827, 0.5979], ["O", 0.9976, 0.5465, 0.4141], ["Ta", 0.6105, 0.3209, 0.8409], ["O", 0.831, 0.3133, 0.4361], ["O", 0.9905, 0.1337, 0.6897], ["Al", 0.3204, 0.2183, 0.8472], ["O", 0.3161, 0.4299, 0.5403], ["Ta", 0.4325, 0.9606, 0.5833], ["O", 0.7775, 0.2254, 0.5431], ["Ta", 0.8193, 0.9315, 0.7755], ["O", 0.5804, 0.9742, 0.541], ["O", 0.5552, 0.5178, 0.3759], ["N", 0.2908, 0.8046, 0.3142], ["O", 0.1541, 0.2984, 0.7713], ["O", 0.1013, 0.8762, 0.8462], ["O", 0.1378, 0.6227, 0.6584], ["O", 0.005, 0.6969, 0.3292], ["O", 0.0901, 0.9656, 0.5375], ["N", 0.0815, 0.1415, 0.497], ["O", 0.6944, 0.7745, 0.4999], ["Ta", 0.0015, 0.238, 0.7404], ["N", 0.4878, 0.7201, 0.5331], ["Al", 0.7098, 0.2394, 0.487], ["O", 0.5382, 0.0268, 0.3065], ["O", 0.29, 0.0972, 0.4873], ["Ta", 0.82, 0.633, 0.699], ["Al", 0.1087, 0.6009, 0.5914], ["O", 0.2564, 0.9928, 0.3322], ["Al", 0.7396, 0.8545, 0.8688], ["Al", 0.9456, 0.5412, 0.3497], ["O", 0.5076, 0.376, 0.4673], ["O", 0.2996, 0.9902, 0.5882], ["O", 0.4022, 0.2409, 0.5582], ["Al", 0.7128, 0.5655, 0.3831], ["O", 0.4897, 0.6626, 0.6716], ["O", 0.8918, 0.5324, 0.6879], ["Al", 0.1571, 0.824, 0.3092], ["O", 0.4234, 0.989, 0.4026], ["Al", 0.5543, 0.7276, 0.4597], ["Ta", 0.6026, 0.1962, 0.6777], ["Al", 0.5973, 0.4706, 0.6211], ["O", 0.1185, 0.3778, 0.4329], ["O", 0.5588, 0.3072, 0.7762], ["O", 0.6724, 0.7635, 0.4097], ["Ta", 0.2737, 0.0355, 0.7364], ["O", 0.626, 0.7603, 0.9104], ["O", 0.2405, 0.7582, 0.8269], ["O", 0.3059, 0.5566, 0.796], ["O", 0.0357, 0.2732, 0.3445], ["O", 0.6474, 0.1191, 0.7351], ["O", 0.4604, 0.2332, 0.8756], ["N", 0.1505, 0.1081, 0.2463], ["O", 0.1761, 0.0543, 0.6866], ["O", 0.5148, 0.843, 0.4454], ["O", 0.7403, 0.3973, 0.4912], ["Al", 0.1989, 0.7645, 0.4977], ["Ta", 0.6385, 0.747, 0.3371], ["O", 0.6291, 0.4808, 0.5596], ["Al", 0.6568, 0.7475, 0.6633], ["O", 0.9688, 0.9423, 0.3305], ["N", 0.1908, 0.5436, 0.361], ["O", 0.9344, 0.4285, 0.3044], ["O", 0.7882, 0.1676, 0.3464], ["O", 0.5929, 0.3587, 0.6736], ["O", 0.487, 0.9876, 0.8154], ["O", 0.4327, 0.1027, 0.71], ["O", 0.9778, 0.209, 0.5949], ["Al", 0.3299, 0.3253, 0.5797], ["O", 0.2605, 0.4947, 0.6762], ["O", 0.9112, 0.119, 0.4236], ["Al", 0.0272, 0.5331, 0.7079], ["N", 0.5461, 0.1077, 0.6203], ["O", 0.075, 0.8751, 0.272], ["O", 0.1889, 0.8685, 0.7511], ["O", 0.1631, 0.1164, 0.8737], ["Ta", 0.9966, 0.9721, 0.6846], ["O", 0.1888, 0.1785, 0.5891], ["O", 0.5836, 0.6459, 0.2755], ["O", 0.9502, 0.8015, 0.7008], ["O", 0.3482, 0.6333, 0.253], ["O", 0.4312, 0.4204, 0.6295], ["O", 0.285, 0.1214, 0.7944], ["Al", 0.6617, 0.4824, 0.498], ["O", 0.7503, 0.7669, 0.8159], ["Al", 0.4231, 0.541, 0.26], ["O", 0.4785, 0.7292, 0.352], ["O", 0.6713, 0.8512, 0.6159], ["O", 0.8333, 0.9997, 0.5378], ["O", 0.6901, 0.941, 0.8262], ["O", 0.901, 0.9561, 0.872], ["O", 0.2106, 0.2433, 0.3192], ["Al", 0.3116, 0.4221, 0.7875], ["Ta", 0.6599, 0.8759, 0.5497], ["Al", 0.2114, 0.2746, 0.2529], ["N", 0.6987, 0.6246, 0.6511], ["Ta", 0.497, 0.9785, 0.4608], ["Ta", 0.648, 0.0727, 0.8018], ["O", 0.1096, 0.7054, 0.5501], ["O", 0.4001, 0.8279, 0.6256], ["O", 0.3585, 0.3687, 0.8375], ["Al", 0.7766, 0.6304, 0.8106], ["Al", 0.5624, 0.4198, 0.7335], ["Ta", 0.9238, 0.2736, 0.2973], ["O", 0.2536, 0.6007, 0.5824], ["Al", 0.3973, 0.9684, 0.3375], ["O", 0.821, 0.7176, 0.2498], ["O", 0.6759, 0.0918, 0.4504], ["O", 0.1489, 0.8414, 0.4556], ["O", 0.697, 0.2271, 0.8396], ["O", 0.7999, 0.1474, 0.2561], ["O", 0.1336, 0.0834, 0.4024], ["O", 0.3591, 0.8895, 0.5106], ["Ta", 0.3335, 0.5848, 0.5218], ["O", 0.0796, 0.3159, 0.2497], ["N", 0.7628, 0.5989, 0.4498], ["Al", 0.8353, 0.4658, 0.4369], ["O", 0.3449, 0.4004, 0.2284], ["O", 0.7794, 0.7014, 0.3416], ["Al", 0.4006, 0.4945, 0.679], ["O", 0.4209, 0.4295, 0.7348], ["Al", 0.0937, 0.7496, 0.7964], ["Al", 0.2545, 0.6566, 0.7809], ["Al", 0.1284, 0.5266, 0.4256], ["O", 0.2914, 0.3388, 0.4101], ["O", 0.9953, 0.3753, 0.7162], ["O", 0.7031, 0.4931, 0.8526], ["O", 0.3523, 0.4898, 0.3205], ["Ta", 0.3232, 0.6697, 0.3192], ["Ta", 0.1112, 0.9702, 0.465], ["Ta", 0.0819, 0.1957, 0.4352], ["Ta", 0.3202, 0.6689, 0.6629], ["Al", 0.4419, 0.2255, 0.4963], ["O", 0.5382, 0.1572, 0.4918], ["Ta", 0.1371, 0.0521, 0.3166], ["O", 0.7638, 0.8642, 0.7112], ["O", 0.7885, 0.4771, 0.3713], ["O", 0.941, 0.8791, 0.45], ["O", 0.8517, 0.1157, 0.776], ["N", 0.9553, 0.953, 0.6185], ["Al", 0.9251, 0.7871, 0.3065], ["H", 0.8432, 0.7535, 0.2163], ["H", 0.0882, 0.3624, 0.219], ["H", 0.7277, 0.6813, 0.2549], ["H", 0.1231, 0.0449, 0.2182], ["H", 0.5471, 0.7005, 0.8955], ["H", 0.166, 0.9028, 0.8713], ["H", 0.3155, 0.8409, 0.8304], ["H", 0.1309, 0.1478, 0.8995]]}, "structure_after_r2scan": {"lattice_angstrom": [[12.271, 0.0, 0.0], [-6.135, 10.627, 0.0], [0.0, 0.0, 26.666]], "sites_fractional": [["Mo", 0.1498, 0.6029, 0.0606], ["Te", 0.8161, 0.2694, 0.9935], ["Te", 0.8173, 0.2714, 0.1282], ["Mo", 0.3182, 0.9367, 0.0601], ["Te", 0.9844, 0.6016, 0.992], ["Te", 0.9838, 0.6033, 0.1282], ["Mo", 0.1476, 0.0993, 0.0593], ["Te", 0.8169, 0.768, 0.9933], ["Te", 0.8177, 0.7701, 0.1244], ["Mo", 0.3145, 0.4334, 0.062], ["Te", 0.9833, 0.1048, 0.9922], ["Te", 0.983, 0.1022, 0.1275], ["Mo", 0.4843, 0.7688, 0.0606], ["Te", 0.1506, 0.4359, 0.9934], ["Te", 0.1489, 0.4364, 0.1281], ["Mo", 0.4845, 0.2676, 0.0602], ["Te", 0.1516, 0.9349, 0.9918], ["Te", 0.1505, 0.9349, 0.1272], ["Mo", 0.6472, 0.5991, 0.0599], ["Te", 0.3168, 0.2691, 0.9936], ["Te", 0.3146, 0.2635, 0.127], ["Mo", 0.8166, 0.9386, 0.0594], ["Te", 0.478, 0.5973, 0.9944], ["Te", 0.4832, 0.6015, 0.1284], ["Mo", 0.6496, 0.103, 0.0615], ["Te", 0.3178, 0.7689, 0.993], ["Te", 0.3177, 0.7701, 0.128], ["Mo", 0.8172, 0.4377, 0.0603], ["Te", 0.485, 0.1022, 0.9927], ["Te", 0.4829, 0.1021, 0.1288], ["Mo", 0.9865, 0.7684, 0.0594], ["Te", 0.6495, 0.4343, 0.9922], ["Te", 0.6495, 0.435, 0.128], ["Mo", 0.9835, 0.2698, 0.0606], ["Te", 0.6489, 0.9384, 0.9933], ["Te", 0.6508, 0.936, 0.1284], ["N", 0.6944, 0.5651, 0.7529], ["Al", 0.0354, 0.985, 0.8405], ["O", 0.4311, 0.5751, 0.4539], ["O", 0.9279, 0.6872, 0.792], ["Ta", 0.003, 0.082, 0.5657], ["O", 0.7046, 0.9133, 0.3129], ["O", 0.0946, 0.6165, 0.7639], ["Al", 0.4511, 0.4531, 0.427], ["N", 0.99, 0.9926, 0.7746], ["Al", 0.8122, 0.1772, 0.413], ["O", 0.2236, 0.636, 0.4754], ["Ta", 0.2179, 0.3937, 0.3601], ["O", 0.9799, 0.4563, 0.588], ["Al", 0.2511, 0.0903, 0.5588], ["O", 0.78, 0.2693, 0.656], ["Al", 0.6886, 0.0501, 0.3033], ["O", 0.3351, 0.7391, 0.7264], ["Al", 0.7914, 0.7635, 0.4539], ["Ta", 0.8783, 0.2885, 0.5989], ["O", 0.9995, 0.5513, 0.4143], ["Ta", 0.6108, 0.3256, 0.843], ["O", 0.8346, 0.3187, 0.437], ["O", 0.9844, 0.1365, 0.6906], ["Al", 0.3209, 0.2227, 0.8485], ["O", 0.3193, 0.4341, 0.5408], ["Ta", 0.4346, 0.9662, 0.5838], ["O", 0.7787, 0.23, 0.5443], ["Ta", 0.8212, 0.9402, 0.7771], ["O", 0.5811, 0.978, 0.5415], ["O", 0.555, 0.5168, 0.3769], ["N", 0.2913, 0.8054, 0.3167], ["O", 0.153, 0.3007, 0.7713], ["O", 0.0924, 0.8749, 0.8456], ["O", 0.1395, 0.6279, 0.6586], ["O", 0.0056, 0.7004, 0.3292], ["O", 0.0908, 0.9736, 0.5381], ["N", 0.0867, 0.1518, 0.4976], ["O", 0.6964, 0.7801, 0.5], ["Ta", 0.9999, 0.2427, 0.7413], ["N", 0.4889, 0.7231, 0.5346], ["Al", 0.7123, 0.244, 0.4879], ["O", 0.5407, 0.0284, 0.3077], ["O", 0.2918, 0.1029, 0.4885], ["Ta", 0.8218, 0.6382, 0.7022], ["Al", 0.111, 0.6061, 0.5915], ["O", 0.2606, 0.9969, 0.3326], ["Al", 0.734, 0.8545, 0.868], ["Al", 0.9462, 0.5446, 0.35], ["O", 0.5087, 0.3808, 0.4694], ["O", 0.3015, 0.9952, 0.5885], ["O", 0.4049, 0.2458, 0.5598], ["Al", 0.7131, 0.5681, 0.3834], ["O", 0.4924, 0.6698, 0.673], ["O", 0.8907, 0.5363, 0.6887], ["Al", 0.1592, 0.827, 0.3103], ["O", 0.4254, 0.9927, 0.4037], ["Al", 0.5565, 0.7316, 0.46], ["Ta", 0.6036, 0.2008, 0.6789], ["Al", 0.6024, 0.4781, 0.6227], ["O", 0.1218, 0.3835, 0.4343], ["O", 0.5556, 0.31, 0.7787], ["O", 0.6736, 0.7648, 0.4099], ["Ta", 0.2729, 0.0423, 0.7369], ["O", 0.6231, 0.7546, 0.9094], ["O", 0.2364, 0.7621, 0.827], ["O", 0.3018, 0.5585, 0.7965], ["O", 0.0374, 0.2742, 0.347], ["O", 0.6438, 0.1199, 0.7355], ["O", 0.4604, 0.2399, 0.8776], ["N", 0.1547, 0.1108, 0.2464], ["O", 0.1726, 0.062, 0.6887], ["O", 0.5191, 0.8483, 0.4463], ["O", 0.7401, 0.4006, 0.4913], ["Al", 0.2014, 0.77, 0.4979], ["Ta", 0.6416, 0.752, 0.3367], ["O", 0.636, 0.4883, 0.5611], ["Al", 0.6604, 0.7549, 0.6643], ["O", 0.9707, 0.9464, 0.3315], ["N", 0.1946, 0.546, 0.3614], ["O", 0.9379, 0.4324, 0.3053], ["O", 0.7916, 0.1711, 0.3477], ["O", 0.5951, 0.3644, 0.6749], ["O", 0.4825, 0.9904, 0.816], ["O", 0.4313, 0.1113, 0.7093], ["O", 0.9795, 0.2144, 0.5957], ["Al", 0.3337, 0.3312, 0.5812], ["O", 0.2631, 0.5006, 0.6757], ["O", 0.9125, 0.1219, 0.4255], ["Al", 0.027, 0.5376, 0.7075], ["N", 0.5485, 0.1101, 0.6217], ["O", 0.0786, 0.8813, 0.2738], ["O", 0.1892, 0.8748, 0.7505], ["O", 0.1624, 0.1196, 0.8746], ["Ta", 0.9928, 0.9764, 0.6846], ["O", 0.1912, 0.1851, 0.59], ["O", 0.584, 0.6509, 0.2758], ["O", 0.9505, 0.8077, 0.7007], ["O", 0.3489, 0.6367, 0.253], ["O", 0.4358, 0.4281, 0.6302], ["O", 0.2851, 0.1256, 0.7956], ["Al", 0.6648, 0.4884, 0.4991], ["O", 0.7499, 0.7708, 0.8153], ["Al", 0.4242, 0.5442, 0.259], ["O", 0.4817, 0.7341, 0.3527], ["O", 0.6726, 0.8568, 0.6164], ["O", 0.8354, 0.0053, 0.5385], ["O", 0.6862, 0.9435, 0.8267], ["O", 0.8957, 0.9608, 0.8693], ["O", 0.2128, 0.2455, 0.3189], ["Al", 0.3095, 0.4248, 0.7877], ["Ta", 0.6613, 0.8799, 0.55], ["Al", 0.2151, 0.2769, 0.2524], ["N", 0.7027, 0.632, 0.6532], ["Ta", 0.5, 0.9832, 0.4617], ["Ta", 0.644, 0.0747, 0.8028], ["O", 0.1131, 0.7123, 0.5507], ["O", 0.3995, 0.8329, 0.6262], ["O", 0.357, 0.3723, 0.8378], ["Al", 0.7742, 0.6333, 0.8106], ["Al", 0.5594, 0.4204, 0.7351], ["Ta", 0.9283, 0.2779, 0.2983], ["O", 0.2541, 0.6039, 0.582], ["Al", 0.3997, 0.9704, 0.3386], ["O", 0.8262, 0.7322, 0.2497], ["O", 0.6788, 0.0976, 0.4514], ["O", 0.1511, 0.8474, 0.4559], ["O", 0.6941, 0.2282, 0.8405], ["O", 0.8043, 0.1527, 0.2576], ["O", 0.1361, 0.0869, 0.4033], ["O", 0.3608, 0.8945, 0.5108], ["Ta", 0.3345, 0.5877, 0.5219], ["O", 0.0852, 0.3205, 0.2516], ["N", 0.7651, 0.6028, 0.4501], ["Al", 0.8366, 0.4708, 0.4375], ["O", 0.3477, 0.4028, 0.2278], ["O", 0.78, 0.703, 0.3415], ["Al", 0.4035, 0.5014, 0.6796], ["O", 0.4191, 0.4332, 0.7354], ["Al", 0.0917, 0.7551, 0.7946], ["Al", 0.252, 0.6601, 0.7816], ["Al", 0.1306, 0.5314, 0.4256], ["O", 0.293, 0.3426, 0.4105], ["O", 0.9965, 0.3809, 0.7161], ["O", 0.7072, 0.4986, 0.8535], ["O", 0.3549, 0.4935, 0.32], ["Ta", 0.3271, 0.6728, 0.3194], ["Ta", 0.1136, 0.9764, 0.4656], ["Ta", 0.0841, 0.2019, 0.4353], ["Ta", 0.3223, 0.6752, 0.6639], ["Al", 0.4442, 0.2299, 0.498], ["O", 0.54, 0.1605, 0.4937], ["Ta", 0.1394, 0.0541, 0.3171], ["O", 0.7694, 0.8738, 0.7114], ["O", 0.7894, 0.4802, 0.372], ["O", 0.9426, 0.8847, 0.4513], ["O", 0.8509, 0.1228, 0.7779], ["N", 0.9576, 0.9589, 0.6181], ["Al", 0.927, 0.7918, 0.3072], ["H", 0.8499, 0.7657, 0.2158], ["H", 0.0949, 0.3706, 0.2217], ["H", 0.7327, 0.6919, 0.2535], ["H", 0.1259, 0.0445, 0.2194], ["H", 0.548, 0.6874, 0.8943], ["H", 0.154, 0.896, 0.8718], ["H", 0.3119, 0.8442, 0.8312], ["H", 0.1314, 0.1505, 0.9012]]}, "definitions": "The barrier for holes is the channel's valence edge less the insulator's, and that for electrons is the insulator's conduction edge less the channel's. By our own rule, the glass's valence edge passes over one filled level for every 20 anions, which in oxides usually puts it 0.2 to 0.7 eV under the highest, and with nitrogen can put it further. Its conduction edge passes over up to as many empty levels that are spread over fewer than ten atoms.", "run_times": ["r²SCAN and HSE06 on the channel in our DFT code, 2 runs (3 to 12 atoms): 17 to 235 s each on 16 vCPUs (AMD EPYC, Intel Xeon).", "melt, quench and vibrations of the glass with PET-MAD, 6 runs (112 atoms): 1,071 to 1,195 s each on 4 vCPUs (Intel Xeon).", "r²SCAN relaxation of the glass in our DFT code, 6 runs (112 atoms): 168 to 369 s each on 16 vCPUs (AMD EPYC, Intel Xeon).", "levels of the glass in our DFT code, once with HSE06 and twice with dielectric-dependent PBE0, 6 runs (112 atoms): 182 to 324 s each on 16 vCPUs (AMD EPYC).", "melt and quench of the film with PET-MAD, 16 runs (166 atoms): 1,031 to 3,169 s each on 4 vCPUs (AMD EPYC, Intel Xeon).", "relaxation of the sheet on the film with PET-MAD and D3, 16 runs (202 atoms): 475 to 1,408 s each on 4 vCPUs (AMD EPYC, Intel Xeon).", "r²SCAN+rVV10 relaxation of the stack in our DFT code, 16 runs (202 atoms): 98 to 192 s each on 16 vCPUs (AMD EPYC, Intel Xeon)."]}